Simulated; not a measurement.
{"material": "amorphous SrTiO₃ on monolayer WS₂", "family": "amorphous insulators on monolayer channels", "design": {"channel": "WS2", "host": "Ti", "guest": "Sr", "share": 0.5, "nitrogen": 0}, "what": "one periodic stack of amorphous SrTiO₃ and monolayer WS₂, with two interfaces", "formula": "Sr23Ti23W12H8O73S24", "method": "A stack is periodic, with one perfect trigonal prismatic sheet of 12 formula units between the two faces of a film of the insulator. The film was melted and quenched alone by the learned potential PET-MAD, with every mass set to 25 u, and four hydrogens on each face, which extra anions balance (two H₂O in an oxide). Restraints kept it within 21 Å, the anions apart, and each hydrogen on an anion near its face. That potential, with D3's dispersion, laid the sheet on the film and set the stack's height. Then r²SCAN+rVV10 relaxed its atoms for up to about eight steps at Γ, and r²SCAN at one other k-point lined up the sheet and the film's middle by the potentials at their atoms. The insulator's edges are medians over 6 cells of the glass alone, which PET-MAD quenched and r²SCAN relaxed. They are from PBE0 with 1/ε∞ of exact exchange, in one snapshot of PET-MAD's zero-point and 300 K vibrations. The sheet is cut from the 2H crystal, as r²SCAN+rVV10 relaxes that. Its edges are the free sheet's in HSE06, each moved as spin–orbit coupling moves r²SCAN's. The code is our DFT code, but for the crystal, the spin–orbit shifts and the glass's ε∞, which are VASP's.", "check_against_measurements": {"summary": "This method failed its check, against 20 barriers for holes by photoemission on MoS₂ and WS₂ of one or more layers. A change of insulator was 1.31 eV off (root mean square), where 0.5 was allowed and predicting no change gives 1.28. The values were 1.0 eV off, and the worst, one each of TiO₂ and ZnO, 2.5 eV. Three changes of channel on silica were 0.95 eV off, against 0.57. Six conduction edges by internal photoemission were from 0.4 eV too low to 1.4 eV too high. These figures are from before hydrogen was tethered to the anions in the melt. The channel's gap, which the barrier for electrons subtracts, is unchecked, as are the density, the permittivity and the bonds.", "properties": {}}, "caveats": ["The barriers rest on the dipoles of the film's faces, which the potential and the assumed amount of hydrogen set, and the standard errors leave that out. The potential feels no long-range field, and nothing keeps a film unpolarised. So a stack's barriers are for the film's middle, between faces whose own can differ by 2 eV. An insulator that is grown on a sheet may meet it quite differently, and its screening of the sheet's gap isn't included.", "A stack has a gap if r²SCAN gives it over 0.3 eV at its one k-point. The others are averaged in, and the mean is unsound if they are the majority.", "By our own rule, a cell is partly crystallised if its cations' strongest Bragg peak is over half a perfect crystal's. Glassy ones have 0.15 to 0.4 of it, and some lie between.", "The hybrid's gaps of these glasses can miss those of real films by about 2 eV either way. Silica's is 9.9 eV against a measured 8.9 (Afanas'ev and Stesmans, 2000).", "The quick quench leaves defects in some films, such as molecules of water, or silicon with under four anions."], "this_stack": {"electron_barrier_ev": 2.391, "hole_barrier_ev": 1.266, "r2scan_gap_at_one_k_point_ev": 2.004}, "mean_of_all_stacks": {"electron_barrier_ev": 2.744, "hole_barrier_ev": 0.913, "percent_with_a_gap": 100.0}, "partly_crystallised": false, "strongest_bragg_peak_of_the_cations": 0.228, "closest_pair_across_without_hydrogen": {"atoms": "S–O", "angstrom": 2.87}, "hydrogens_on_no_anion": 0, "oxygens_with_two_or_more_hydrogens": 0, "quench_ps": 15.6, "structure_from_learned_potential": {"lattice_angstrom": [[10.97, 0.0, 0.0], [-5.485, 9.5, 0.0], [0.0, 0.0, 26.035]], "sites_fractional": [["W", 0.1799, 0.6674, 0.0625], ["S", 0.8465, 0.3332, 0.0017], ["S", 0.8448, 0.3333, 0.1215], ["W", 0.3459, 0.0001, 0.0615], ["S", 0.0142, 0.6676, 0.0019], ["S", 0.0122, 0.6665, 0.1221], ["W", 0.1788, 0.1667, 0.0619], ["S", 0.8457, 0.8324, 0.0029], ["S", 0.8465, 0.8339, 0.1222], ["W", 0.3454, 0.5001, 0.0627], ["S", 0.0122, 0.1668, 0.002], ["S", 0.0123, 0.1665, 0.1221], ["W", 0.5121, 0.8334, 0.0622], ["S", 0.1796, 0.5004, 0.0027], ["S", 0.1789, 0.5008, 0.1229], ["W", 0.5118, 0.3331, 0.0618], ["S", 0.1783, 0.9997, 0.0017], ["S", 0.1796, 0.0003, 0.122], ["W", 0.6794, 0.6675, 0.0624], ["S", 0.3457, 0.3341, 0.0022], ["S", 0.3452, 0.3329, 0.1219], ["W", 0.8469, 0.0004, 0.062], ["S", 0.5122, 0.6661, 0.0028], ["S", 0.5131, 0.6676, 0.1224], ["W", 0.6791, 0.167, 0.0616], ["S", 0.3462, 0.833, 0.002], ["S", 0.3468, 0.8358, 0.122], ["W", 0.8476, 0.5005, 0.0614], ["S", 0.5125, 0.167, 0.0016], ["S", 0.5124, 0.1675, 0.1211], ["W", 0.013, 0.8331, 0.0623], ["S", 0.6786, 0.5002, 0.0025], ["S", 0.6819, 0.5016, 0.1208], ["W", 0.0128, 0.3334, 0.0623], ["S", 0.6799, 0.0001, 0.0025], ["S", 0.68, 0.0006, 0.1215], ["Ti", 0.0842, 0.1893, 0.7988], ["Sr", 0.7305, 0.2176, 0.7581], ["Ti", 0.7798, 0.6578, 0.5034], ["O", 0.8986, 0.0054, 0.4064], ["Ti", 0.3805, 0.1073, 0.6709], ["O", 0.2484, 0.8999, 0.5187], ["O", 0.265, 0.8669, 0.8496], ["Ti", 0.3859, 0.4935, 0.3391], ["Sr", 0.4729, 0.8714, 0.7243], ["O", 0.3165, 0.6815, 0.6468], ["O", 0.7233, 0.4026, 0.7073], ["Ti", 0.2356, 0.687, 0.3989], ["O", 0.1694, 0.1147, 0.8361], ["O", 0.3363, 0.3898, 0.4962], ["O", 0.2547, 0.5742, 0.4533], ["O", 0.6552, 0.246, 0.8758], ["O", 0.036, 0.1804, 0.5141], ["Sr", 0.7505, 0.3071, 0.4678], ["Sr", 0.7495, 0.986, 0.5125], ["O", 0.3325, 0.1399, 0.4584], ["Ti", 0.3769, 0.9981, 0.4698], ["O", 0.8281, 0.5295, 0.5219], ["O", 0.1701, 0.2592, 0.421], ["O", 0.0861, 0.3952, 0.6288], ["O", 0.7606, 0.1579, 0.3975], ["Sr", 0.7406, 0.0737, 0.8806], ["O", 0.0877, 0.6366, 0.7252], ["O", 0.5465, 0.3804, 0.2205], ["O", 0.5969, 0.5871, 0.7157], ["O", 0.8856, 0.8304, 0.5333], ["Ti", 0.5781, 0.4264, 0.6898], ["Ti", 0.3782, 0.327, 0.4344], ["Ti", 0.1503, 0.3684, 0.4731], ["Sr", 0.0495, 0.9096, 0.6091], ["Sr", 0.1131, 0.5122, 0.8026], ["O", 0.111, 0.0228, 0.2855], ["Ti", 0.1285, 0.859, 0.2979], ["O", 0.2118, 0.3617, 0.774], ["O", 0.8623, 0.4521, 0.8089], ["O", 0.5977, 0.6044, 0.5227], ["O", 0.8934, 0.4069, 0.2498], ["Ti", 0.6077, 0.4277, 0.3616], ["O", 0.589, 0.0735, 0.2263], ["O", 0.6531, 0.9265, 0.6014], ["Sr", 0.4327, 0.9182, 0.5827], ["Ti", 0.8722, 0.9066, 0.7326], ["O", 0.1267, 0.7031, 0.3418], ["O", 0.5979, 0.3028, 0.3182], ["O", 0.8627, 0.9426, 0.8998], ["O", 0.0246, 0.0859, 0.7365], ["Sr", 0.3559, 0.2192, 0.2731], ["O", 0.8132, 0.8758, 0.3049], ["Sr", 0.187, 0.2751, 0.6799], ["O", 0.3638, 0.4581, 0.6165], ["Sr", 0.4548, 0.5317, 0.7971], ["Sr", 0.4082, 0.1249, 0.8195], ["Ti", 0.9993, 0.2604, 0.5724], ["Ti", 0.9526, 0.6852, 0.3884], ["O", 0.0383, 0.6543, 0.6131], ["O", 0.264, 0.8985, 0.6603], ["Sr", 0.7723, 0.5561, 0.2557], ["O", 0.0548, 0.644, 0.4324], ["O", 0.5697, 0.7962, 0.4632], ["O", 0.5782, 0.4062, 0.818], ["Ti", 0.1621, 0.7042, 0.6646], ["O", 0.0277, 0.7379, 0.2525], ["Ti", 0.9674, 0.9985, 0.3303], ["O", 0.3193, 0.9537, 0.2784], ["O", 0.5767, 0.3678, 0.4299], ["Sr", 0.4225, 0.2992, 0.5681], ["O", 0.8707, 0.8201, 0.7898], ["O", 0.4593, 0.5339, 0.4185], ["O", 0.5067, 0.1545, 0.6214], ["Sr", 0.1466, 0.5492, 0.2728], ["Sr", 0.6103, 0.6791, 0.6207], ["O", 0.4621, 0.0819, 0.7305], ["Sr", 0.0677, 0.9984, 0.4634], ["O", 0.7234, 0.9337, 0.7085], ["O", 0.5313, 0.8426, 0.8987], ["Sr", 0.8054, 0.3986, 0.6187], ["O", 0.2468, 0.1282, 0.6285], ["Ti", 0.4554, 0.6239, 0.4838], ["O", 0.9379, 0.2116, 0.8182], ["O", 0.2846, 0.6032, 0.8746], ["O", 0.62, 0.4638, 0.6219], ["Sr", 0.0944, 0.6368, 0.5205], ["O", 0.3448, 0.8669, 0.4176], ["O", 0.5757, 0.5668, 0.3239], ["Ti", 0.457, 0.9139, 0.2626], ["Sr", 0.0243, 0.8725, 0.8676], ["O", 0.3693, 0.7022, 0.7871], ["O", 0.8396, 0.7103, 0.4361], ["Sr", 0.6351, 0.8055, 0.3733], ["O", 0.1319, 0.4385, 0.5392], ["O", 0.0326, 0.8714, 0.3639], ["O", 0.8221, 0.6007, 0.8914], ["O", 0.7779, 0.1908, 0.6682], ["O", 0.9668, 0.1797, 0.3289], ["O", 0.8941, 0.8121, 0.6814], ["O", 0.5435, 0.0646, 0.4999], ["O", 0.5445, 0.9782, 0.8138], ["O", 0.9568, 0.1021, 0.6174], ["O", 0.9901, 0.3466, 0.4423], ["O", 0.381, 0.667, 0.547], ["O", 0.3277, 0.6297, 0.3518], ["Sr", 0.7426, 0.1933, 0.3036], ["O", 0.4043, 0.2783, 0.7054], ["Ti", 0.7831, 0.044, 0.6482], ["O", 0.2875, 0.4228, 0.2834], ["Ti", 0.3972, 0.8159, 0.8437], ["O", 0.3781, 0.7316, 0.2332], ["Ti", 0.7247, 0.4213, 0.854], ["Sr", 0.8663, 0.6218, 0.7474], ["O", 0.3873, 0.3242, 0.3603], ["O", 0.8348, 0.238, 0.5543], ["O", 0.5606, 0.9333, 0.3141], ["O", 0.8115, 0.5407, 0.3535], ["Ti", 0.9339, 0.1872, 0.3971], ["Ti", 0.2649, 0.5337, 0.5979], ["H", 0.8786, 0.3727, 0.2149], ["H", 0.5108, 0.4024, 0.1904], ["H", 0.5643, 0.1158, 0.1985], ["H", 0.4325, 0.6849, 0.2301], ["H", 0.4943, 0.7662, 0.9228], ["H", 0.782, 0.604, 0.924], ["H", 0.2633, 0.5861, 0.9106], ["H", 0.7756, 0.8546, 0.9031]]}, "structure_after_r2scan": {"lattice_angstrom": [[10.97, 0.0, 0.0], [-5.485, 9.5, 0.0], [0.0, 0.0, 26.035]], "sites_fractional": [["W", 0.1731, 0.643, 0.062], ["S", 0.84, 0.3079, 0.001], ["S", 0.839, 0.3091, 0.1215], ["W", 0.3391, 0.9757, 0.0613], ["S", 0.0079, 0.6432, 0.001], ["S", 0.0055, 0.6414, 0.1221], ["W", 0.1718, 0.1421, 0.0614], ["S", 0.8394, 0.8088, 0.0019], ["S", 0.8394, 0.8083, 0.1225], ["W", 0.339, 0.4754, 0.0619], ["S", 0.0052, 0.1417, 0.0012], ["S", 0.0063, 0.1421, 0.1224], ["W", 0.506, 0.8096, 0.0618], ["S", 0.1724, 0.4754, 0.0019], ["S", 0.1726, 0.4756, 0.1224], ["W", 0.5059, 0.3092, 0.0613], ["S", 0.1716, 0.9751, 0.0011], ["S", 0.1725, 0.9755, 0.1218], ["W", 0.6734, 0.6424, 0.0617], ["S", 0.3388, 0.3091, 0.0011], ["S", 0.3385, 0.308, 0.1216], ["W", 0.8401, 0.9757, 0.062], ["S", 0.5056, 0.642, 0.0017], ["S", 0.5063, 0.6425, 0.122], ["W", 0.6722, 0.142, 0.0615], ["S", 0.3392, 0.809, 0.0013], ["S", 0.3399, 0.8108, 0.122], ["W", 0.8407, 0.4762, 0.0606], ["S", 0.5057, 0.1421, 0.0009], ["S", 0.5052, 0.1431, 0.1213], ["W", 0.0056, 0.808, 0.0619], ["S", 0.6723, 0.4751, 0.001], ["S", 0.6756, 0.4763, 0.1207], ["W", 0.0062, 0.3082, 0.0619], ["S", 0.6741, 0.976, 0.0019], ["S", 0.673, 0.9757, 0.122], ["Ti", 0.0863, 0.1979, 0.7978], ["Sr", 0.7329, 0.2319, 0.7559], ["Ti", 0.7842, 0.6662, 0.5028], ["O", 0.9194, 0.0158, 0.4027], ["Ti", 0.3866, 0.1195, 0.6708], ["O", 0.251, 0.9098, 0.5184], ["O", 0.2653, 0.8771, 0.8491], ["Ti", 0.3917, 0.4987, 0.3393], ["Sr", 0.474, 0.8806, 0.7257], ["O", 0.3212, 0.6897, 0.6474], ["O", 0.7303, 0.4173, 0.7059], ["Ti", 0.2377, 0.6984, 0.3982], ["O", 0.1712, 0.1233, 0.8354], ["O", 0.3383, 0.4004, 0.4967], ["O", 0.262, 0.5904, 0.4545], ["O", 0.66, 0.2562, 0.8787], ["O", 0.0294, 0.1894, 0.5099], ["Sr", 0.7576, 0.3202, 0.467], ["Sr", 0.7427, 0.0075, 0.5088], ["O", 0.3323, 0.1486, 0.459], ["Ti", 0.3788, 0.0082, 0.4694], ["O", 0.8332, 0.538, 0.5207], ["O", 0.1755, 0.2745, 0.4204], ["O", 0.0897, 0.4034, 0.6277], ["O", 0.77, 0.1522, 0.4049], ["Sr", 0.7406, 0.0784, 0.8778], ["O", 0.0917, 0.6443, 0.7259], ["O", 0.5421, 0.3852, 0.2191], ["O", 0.6026, 0.6002, 0.7135], ["O", 0.8956, 0.835, 0.533], ["Ti", 0.585, 0.4404, 0.6872], ["Ti", 0.3794, 0.3368, 0.4354], ["Ti", 0.1572, 0.3894, 0.4717], ["Sr", 0.054, 0.9145, 0.6098], ["Sr", 0.1132, 0.5166, 0.8035], ["O", 0.1153, 0.0299, 0.2835], ["Ti", 0.1223, 0.8587, 0.2953], ["O", 0.2134, 0.3696, 0.7725], ["O", 0.863, 0.4591, 0.8096], ["O", 0.6024, 0.6135, 0.5223], ["O", 0.8856, 0.3918, 0.2532], ["Ti", 0.608, 0.4275, 0.3626], ["O", 0.5896, 0.0596, 0.2298], ["O", 0.6568, 0.941, 0.5987], ["Sr", 0.4338, 0.928, 0.5832], ["Ti", 0.872, 0.9145, 0.7319], ["O", 0.1269, 0.7078, 0.3407], ["O", 0.5993, 0.3015, 0.3189], ["O", 0.8629, 0.9487, 0.9031], ["O", 0.0228, 0.0948, 0.7357], ["Sr", 0.361, 0.2192, 0.275], ["O", 0.8147, 0.9068, 0.3016], ["Sr", 0.1878, 0.2805, 0.6783], ["O", 0.3668, 0.4658, 0.6159], ["Sr", 0.4589, 0.5366, 0.7919], ["Sr", 0.4118, 0.1331, 0.8209], ["Ti", 0.0012, 0.2689, 0.5699], ["Ti", 0.9528, 0.6894, 0.3875], ["O", 0.0463, 0.665, 0.6132], ["O", 0.2716, 0.9079, 0.6617], ["Sr", 0.7693, 0.5392, 0.2578], ["O", 0.0627, 0.6608, 0.4327], ["O", 0.575, 0.8056, 0.4625], ["O", 0.581, 0.4133, 0.819], ["Ti", 0.168, 0.7137, 0.6656], ["O", 0.0156, 0.7361, 0.2511], ["Ti", 0.9734, 0.0142, 0.3278], ["O", 0.3168, 0.9519, 0.2777], ["O", 0.578, 0.3718, 0.4307], ["Sr", 0.4315, 0.3111, 0.5678], ["O", 0.8669, 0.8289, 0.79], ["O", 0.464, 0.5413, 0.4188], ["O", 0.5129, 0.1669, 0.6214], ["Sr", 0.1373, 0.5314, 0.2791], ["Sr", 0.6093, 0.6913, 0.6188], ["O", 0.4693, 0.096, 0.7306], ["Sr", 0.07, 0.0065, 0.4672], ["O", 0.7225, 0.9381, 0.7055], ["O", 0.5304, 0.8489, 0.8996], ["Sr", 0.8141, 0.4116, 0.6182], ["O", 0.2513, 0.1351, 0.6272], ["Ti", 0.4602, 0.6352, 0.4849], ["O", 0.9422, 0.2214, 0.8188], ["O", 0.2752, 0.617, 0.8774], ["O", 0.6293, 0.4795, 0.6197], ["Sr", 0.098, 0.6486, 0.5208], ["O", 0.3475, 0.8795, 0.4161], ["O", 0.584, 0.5713, 0.325], ["Ti", 0.4497, 0.9022, 0.2662], ["Sr", 0.0252, 0.8824, 0.8655], ["O", 0.371, 0.7076, 0.7885], ["O", 0.8393, 0.7176, 0.4346], ["Sr", 0.6529, 0.8079, 0.3751], ["O", 0.1348, 0.4491, 0.5383], ["O", 0.0202, 0.8667, 0.3576], ["O", 0.8253, 0.6123, 0.8919], ["O", 0.7855, 0.2029, 0.6677], ["O", 0.9775, 0.2009, 0.3302], ["O", 0.9037, 0.8219, 0.6828], ["O", 0.5449, 0.0752, 0.5001], ["O", 0.5432, 0.9853, 0.8144], ["O", 0.9596, 0.1116, 0.6154], ["O", 0.0011, 0.3692, 0.4383], ["O", 0.3876, 0.6774, 0.5477], ["O", 0.3174, 0.6214, 0.3531], ["Sr", 0.7358, 0.1778, 0.3092], ["O", 0.4105, 0.2929, 0.703], ["Ti", 0.7863, 0.0543, 0.6465], ["O", 0.2992, 0.4299, 0.2821], ["Ti", 0.395, 0.8221, 0.8442], ["O", 0.3663, 0.7188, 0.2368], ["Ti", 0.7274, 0.43, 0.8553], ["Sr", 0.8711, 0.6321, 0.7483], ["O", 0.3903, 0.3299, 0.3607], ["O", 0.8383, 0.2525, 0.553], ["O", 0.548, 0.9212, 0.3194], ["O", 0.813, 0.5363, 0.3555], ["Ti", 0.951, 0.1994, 0.3991], ["Ti", 0.2667, 0.5412, 0.5983], ["H", 0.8718, 0.3509, 0.2194], ["H", 0.5012, 0.4255, 0.1971], ["H", 0.5654, 0.1053, 0.2033], ["H", 0.4121, 0.6631, 0.2393], ["H", 0.4929, 0.7653, 0.9202], ["H", 0.7749, 0.6262, 0.9195], ["H", 0.249, 0.6053, 0.9131], ["H", 0.7759, 0.8599, 0.9054]]}, "definitions": "The barrier for holes is the channel's valence edge less the insulator's, and that for electrons is the insulator's conduction edge less the channel's. By our own rule, the glass's valence edge passes over one filled level for every 20 anions, which in oxides usually puts it 0.2 to 0.7 eV under the highest, and with nitrogen can put it further. Its conduction edge passes over up to as many empty levels that are spread over fewer than ten atoms.", "run_times": ["r²SCAN and HSE06 on the channel in our DFT code, 2 runs (3 to 12 atoms): 22 to 28 s each on 16 vCPUs (AMD EPYC, Intel Xeon).", "melt, quench and vibrations of the glass with PET-MAD, 6 runs (105 atoms): 3,037 to 3,179 s each on 4 vCPUs (AMD EPYC).", "r²SCAN relaxation of the glass in our DFT code, 6 runs (105 atoms): 158 to 1,038 s each on 16 vCPUs (AMD EPYC, Intel Xeon).", "levels of the glass in our DFT code, once with HSE06 and twice with dielectric-dependent PBE0, 6 runs (105 atoms): 430 to 1,844 s each on 16 vCPUs (AMD EPYC, Intel Xeon).", "melt and quench of the film with PET-MAD, 16 runs (127 atoms): 1,414 to 2,764 s each on 4 vCPUs (AMD EPYC, Intel Xeon).", "relaxation of the sheet on the film with PET-MAD and D3, 16 runs (163 atoms): 468 to 763 s each on 4 vCPUs (AMD EPYC).", "r²SCAN+rVV10 relaxation of the stack in our DFT code, 16 runs (163 atoms): 71 to 188 s each on 16 vCPUs (AMD EPYC, Intel Xeon)."]}